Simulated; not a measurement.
{"formula": "Hf2Ir2Al", "space_group": "Immm", "property": "Mössbauer parameters", "of": {"nucleus": "193Ir"}, "method": {"name": "r²SCAN", "program": "dft", "known_error": "These runs use's own PAW data, which differ from the ground state's."}, "notes": ["Spin–orbit coupling is left out, which can move the gradients at and beside Hf and Ir. In our tests it moved some heavy elements' by next to nothing, and Bi's in Bi₂Se₃ by over half.", "Where the asymmetry is near 1, the signs and Vzz's axis say little."], "values": {"sites": {"Ir": {"isomer_shift_mm_per_s": 1.43, "quadrupole_splitting_mm_per_s": 3.85, "Vzz_1e21_V_per_m2": 21.8, "asymmetry": 0.96, "Vzz_axis": "along c"}}}, "structure": {"cell": {"a": 4.116, "b": 5.555, "c": 7.748}, "sites": [["Hf", "4i", 0, 0, 0.3012], ["Ir", "4g", 0, 0.2613, 0], ["Al", "2b", 0, 0.5, 0.5]], "relaxed_in": "r²SCAN", "starting_structure": "a calculated one from the Alexandria database"}, "ground_state": {"method": "r²SCAN", "program": "dft", "energy_above_hull_meV_per_atom": 80, "magnetic_order": "none"}, "notes_on_the_results": {"notes": ["The parameters are for atoms at rest. Velocities are for the γ ray of 73 keV. The splitting has the sign of eQVzz, for the ground level's tabulated quadrupole moment Q of +751 mb (Stone, IAEA, INDC(NDS)-0833, 2021).", "By Löwdin's projections in the DFT code, Ir's d orbitals hold 8.04 electrons, and dxy + dx²−y² − (dxz + dyz)/2 − dz² is −0.02, with z along the axis of Vzz. These counts move charge from anions to cations, so they compare only between sites with like neighbours, and to about 0.03 electron. A positive imbalance makes Vzz more positive, but uneven p orbitals, which aren't counted, often outweigh it.", "The isomer shift is against Ir metal, from the density at the nucleus by a straight line that is fitted to the measured shifts of 7 sites. So few sites make the known error itself unsure, and five of them are complex ions, which we calculated in salts of our own choice."]}, "run_times": {"this_property": ["r²SCAN single point with electric field gradients (5 atoms, 4,800 k-points): 78 s on 4 vCPUs (Intel Xeon).", "r²SCAN single point with electric field gradients on a coarser k-mesh as a check (5 atoms, 2,304 k-points): 54 s on 4 vCPUs (Intel Xeon).", "r²SCAN single point (5 atoms, 1,152 k-points): 26 s on 4 vCPUs (AMD EPYC).", "Together these used 11 vCPU-minutes."]}}